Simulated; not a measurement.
{"formula": "Nb3Al2N", "space_group": "P4_132", "property": "phonon-limited electrical resistivity", "method": {"name": "An attempt at harmonic phonons and their coupling to the electrons by linear response in r²SCAN, without spin–orbit coupling, and then at the Boltzmann equation, whose result our own script scales to the converged plasma energy", "program": "dft"}, "notes": ["The DFT code relaxed the crystal again in r²SCAN, where its volume is the same. Linear response gave its harmonic phonons and their coupling to the electrons, on a mesh that stands for a supercell 12 Å wide. The electrons' smearing of 0.4 eV, with which the phonons were calculated, can hide a weak charge-density wave. For the sums over the Fermi surface, the phonons and their coupling were interpolated onto a much denser mesh."], "caution": "Some of these results are doubtful; see the notes after them.", "structure": {"cell": {"a": 7.036}, "sites": [["Nb", "12d", 0.125, 0.2051, 0.4551], ["Al", "8c", 0.0716, 0.0716, 0.0716], ["N", "4a", 0.375, 0.375, 0.375]], "relaxed_in": "r²SCAN", "starting_structure": "a calculated one from the Materials Project"}, "values": {"resistivity_300K_microohm_cm": null}, "ground_state": {"method": "r²SCAN", "program": "dft", "energy_above_hull_meV_per_atom": 0, "magnetic_order": "none"}, "notes_on_the_results": {"notes": ["No value is given. Its Fermi surface has features that are too fine for the mesh. There were 2 runs, in which the phonons' mesh, the k-points and the Fermi surface's mesh stood for supercells of the following widths. At 12, 37 and 97 Å, the Fermi surface wasn't well resolved, and λ was 0.47. At 12, 37 and 146 Å, the same happened. No larger mesh was tried, by our limits on a calculation's memory and time.", "The run's numbers follow all the same. They may be far off.", "By the Boltzmann equation, phonons give a perfect crystal 118 μΩ cm at 300 K.", "Carriers, in r²SCAN: a plasma energy of 1.87 eV, 0.36 states per eV per atom at the Fermi level, and a root mean square speed of 0.23 × 10⁶ m/s.", "Scattering: λ = 0.47, and λ_tr = 0.50 with each collision counted by how much it turns the current. Half of λ_tr comes from phonons under 22.9 meV. The lifetime, by Drude's formula, is 11.9 fs.", "In μΩ cm, the resistivity is 1207 λ_tr over the square of the plasma energy in eV, times 0.92 for how fully 300 K excites the phonons, and times 0.74 for the rest: the current favours the states that scatter least, and the bands change within kT of the Fermi level. With only the temperature and the phonons' excitation changed, as in Ziman's formula, it rises by 0.388% per K at 300 K, and falls to 13.5 μΩ cm at 77 K, where that formula errs high. Half of the resistivity at 77 K comes from phonons under 18.8 meV.", "The mean free path, weighted by the current, is 3.75 nm. A square wire 8 nm wide along an edge of the cubic cell would have 160 μΩ cm, if its walls scatter every electron diffusely. Wires in other directions may differ: in our two tests on cubic metals, they gave up to 7% more in NiAl, and about twice as much in ReO₃.", "By Drude's formula, the resistivity is scaled from the plasma energy on the Fermi surface's mesh to the converged one. The mean free path isn't scaled, and its change with the mesh isn't given. With an eighth of the points on the mesh for the Fermi surface, the resistivity comes out within 1%, and the wire's differs by under 1%. The density of states on the mesh for the Fermi surface is 26% above the converged one, so λ is probably about as much too high. The figure that is given for the states at the Fermi level is the converged one, and not the mesh's. These numbers are from the run at 12, 37 and 146 Å. At q = (0.5, 0, 0) and q = (0.5, 0.5, 0.5) in the reciprocal axes of the cell that is given, where a distortion would double the primitive cell, the phonons are merely interpolated, so an instability there could be missed."], "on_the_method": {"known_error": "In our tests it gave 0.35 to 1.6 times the measured resistivities of 37 compounds, and typically 0.85 times. Those runs had passed the checks that this one failed."}}, "run_times": {"this_property": ["r²SCAN single point, 2 runs (24 atoms): 20 s (256 k-points) and 29 s (32 k-points) on 4 vCPUs.", "r²SCAN relaxation (24 atoms, 108 k-points, 3 steps): 15 s on 4 vCPUs (AMD EPYC 9R45).", "r²SCAN DFPT electron–phonon coupling with its ground state, Boltzmann resistivity and Eliashberg equations, 2 runs (24 atoms, 108 k-points, 4-point q-mesh): 56 min (6,912-point fine k- and q-mesh) and 60 min (2,048-point fine k- and q-mesh) on 60 vCPUs (Intel Xeon).", "Together these used 117 vCPU-hours."]}}